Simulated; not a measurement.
{"series": "Films of YRu2Si2 (ThCr2Si2 type) with diffuse faces", "what_changes": "the face and the current's direction", "about": "These values are gathered from the members' own records, and the series may have further members that aren't given here. A pair of members is compared in the methods that have both. The methods disagree on it if two put it in opposite orders, each by more than any stated margin, and it's otherwise too close to tell if one is within that margin. Signs are counted likewise. A percentage is null where the mean size is within the margin. Agreement between methods doesn't show that they're right.", "quantities": [{"quantity": "the resistivity at 10 nm and 295 K, in µΩ cm", "methods_and_checks": ["Plane-wave PAW DFT, on perfect crystals, each at its functional's own 0 K lattice. Each film or square line is a flawless single crystal at 295 K, with the bulk's bands, and with walls that are assumed to scatter every electron diffusely. Grain boundaries, liners, surface states and confinement are left out, so the narrowest widths only show that model's limit. It's solved in the relaxation-time approximation, in which each state takes the transport time of the nearest patch of the Fermi surface in the bulk's full Boltzmann solution for scattering by phonons. A mean is over 192 evenly spread orientations, as for long grains in series. This model passed its lab check on elemental metals' films. With diffuse faces the main method differed from 16 measured rises in resistivity of thin single-crystal films, of 6 elemental metals and nearly all from one laboratory, by 39% on average (12 too low), where our limit for passing is 50%, and gave about half of the one magnet's. It differed from 12 less certain values by a factor of 1.5 on average. An earlier study of this model missed a stricter limit on more films. Lines are unchecked. No compound has a firm check. The indices count a conventional cell whose a, b and c are 4.17, 4.17 and 9.54 Å."], "members": [{"member": "(001), with the current along [100]", "r²SCAN": 26.5, "PBEsol": 26.1, "RPBE": 28.2, "r²SCAN with spin–orbit coupling": 26.5}, {"member": "(001), with the current at right angles to [100]", "r²SCAN": 26.5, "PBEsol": 26.1, "RPBE": 28.2, "r²SCAN with spin–orbit coupling": 26.5}, {"member": "(100), with the current along [010]", "r²SCAN": 27.8, "PBEsol": 27.1, "RPBE": 29.4, "r²SCAN with spin–orbit coupling": 27.9}, {"member": "(100), with the current at right angles to [010]", "r²SCAN": 14.9, "PBEsol": 14.2, "RPBE": 15.6, "r²SCAN with spin–orbit coupling": 15.2}, {"member": "(110), with the current along [1-11]", "r²SCAN": 17.6, "PBEsol": 16.9, "RPBE": 18.5, "r²SCAN with spin–orbit coupling": 17.7}, {"member": "(110), with the current at right angles to [1-11]", "r²SCAN": 20.9, "PBEsol": 20.5, "RPBE": 22.3, "r²SCAN with spin–orbit coupling": 21.0}, {"member": "(101), with the current along [010]", "r²SCAN": 28.6, "PBEsol": 28.0, "RPBE": 30.3, "r²SCAN with spin–orbit coupling": 28.7}, {"member": "(101), with the current at right angles to [010]", "r²SCAN": 16.9, "PBEsol": 16.0, "RPBE": 17.7, "r²SCAN with spin–orbit coupling": 17.1}, {"member": "(111), with the current along [1-10]", "r²SCAN": 23.1, "PBEsol": 22.8, "RPBE": 24.7, "r²SCAN with spin–orbit coupling": 23.2}, {"member": "(111), with the current at right angles to [1-10]", "r²SCAN": 15.8, "PBEsol": 15.0, "RPBE": 16.5, "r²SCAN with spin–orbit coupling": 16.0}], "agreement": {"margin": 0.2, "all methods": {"on_each_member's_sign": {"agree": 10, "disagree": 0}, "on_each_pair's_order": {"agree": 44, "disagree": 0, "too_close_to_tell": 1}}, "PBEsol against r²SCAN": {"on_each_member's_sign": {"agree": 10, "disagree": 0}, "on_each_pair's_order": {"agree": 44, "disagree": 0, "too_close_to_tell": 1}, "mean_difference": -0.59, "mean_absolute_difference_as_percent_of_the_mean_size": 2.7, "mean_absolute_difference_in_changes_between_members_as_percent_of_their_mean_size": 3.8}, "RPBE against r²SCAN": {"on_each_member's_sign": {"agree": 10, "disagree": 0}, "on_each_pair's_order": {"agree": 44, "disagree": 0, "too_close_to_tell": 1}, "mean_difference": 1.28, "mean_absolute_difference_as_percent_of_the_mean_size": 5.9, "mean_absolute_difference_in_changes_between_members_as_percent_of_their_mean_size": 8.0}, "r²SCAN with spin–orbit coupling against r²SCAN": {"on_each_member's_sign": {"agree": 10, "disagree": 0}, "on_each_pair's_order": {"agree": 44, "disagree": 0, "too_close_to_tell": 1}, "mean_difference": 0.12, "mean_absolute_difference_as_percent_of_the_mean_size": 0.5, "mean_absolute_difference_in_changes_between_members_as_percent_of_their_mean_size": 1.6}}}]}